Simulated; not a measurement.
{"formula": "Ba2BiSnTe5", "space_group": "Cmc2_1", "property": "orbital make-up of the electronic states", "method": {"name": "r²SCAN+rVV10, with Löwdin's projections of the states", "program": "our DFT code", "known_error": "In our tests on 61 crystals, our DFT code and VASP agreed within 0.05 eV on a centre and 1 point on a share nine times in ten, but another choice of orbitals often changes a share by 10 to 60% of itself, and typically moves a centre by 0.1 eV, or by 0.3 for an early metal's d and 0.7 for a metal's p."}, "notes": ["Our DFT code projects the states on free atoms' orbitals, made orthogonal by Löwdin's method, and our own script averages over energy, so counts and shares are approximate.", "A shell's centre is the mean energy of the middle 80% of its filled states, over all its element's atoms, and its marks are the means around their 10% and 90% points. Its count includes its share of the bonds, so a formally empty shell has one too.", "Energies are from the Fermi level, and states are counted down to −17 eV. A shell may have gaps between its marks, so its centre is a mean and needn't be a level. Weight in a distant band can pull a mark far out, and the centre too.", "Densities of states are of both spins, and are converged to about 5%, except beside narrow peaks and in dips. Those at the Fermi level are averaged over about 0.1 eV, so beside a steep edge they take in its tail.", "The rest of the states lies in shells that aren't named, such as most elements' outer s, or in no orbital, as between the atoms. Most metals' empty p shells aren't projected on, so their neighbours' counts and shares take in part of that weight.", "The empty d shell of Ba is projected on for the shares, and not for the counts.", "The d shell of Ba is wide enough to take in part of the neighbours' states, so its weight at the Fermi level can be too high.", "These states are calculated without spin–orbit coupling, which would split Ba 5p, Bi 6p, Sn 5p and Te 5p."], "structure": {"cell": {"a": 4.86, "b": 20.261, "c": 13.617}, "sites": [["Ba", "4a", 0, 0.1135, 0], ["Ba", "4a", 0, 0.1252, 0.3749], ["Bi", "4a", 0, 0.2157, 0.6626], ["Sn", "4a", 0, 0.4391, 0.2373], ["Te", "4a", 0, 0.0467, 0.6297], ["Te", "4a", 0, 0.2846, 0.0164], ["Te", "4a", 0, 0.3084, 0.3229], ["Te", "4a", 0, 0.3606, 0.6854], ["Te", "4a", 0, 0.4973, 0.9203]], "relaxed_in": "r²SCAN+rVV10", "starting_structure": "a calculated one from the Alexandria database"}, "values": {"filled_shells": {"Ba 5p": {"electrons_per_atom": 6.0, "centre_eV": -14.11, "lower_mark_eV": -14.3, "upper_mark_eV": -13.7}, "Bi 6s": {"electrons_per_atom": 2.0, "centre_eV": -11.64, "lower_mark_eV": -13.2, "upper_mark_eV": -5.9}, "Bi 6p": {"electrons_per_atom": 2.5, "centre_eV": null, "lower_mark_eV": null, "upper_mark_eV": -2.5}, "Sn 5s": {"electrons_per_atom": 1.6, "centre_eV": -7.56, "lower_mark_eV": -12.1, "upper_mark_eV": -1.3}, "Sn 5p": {"electrons_per_atom": 2.2, "centre_eV": null, "lower_mark_eV": null, "upper_mark_eV": -1.9}, "Te 5s": {"electrons_per_atom": 1.8, "centre_eV": -11.33, "lower_mark_eV": -12.7, "upper_mark_eV": -8.7}, "Te 5p": {"electrons_per_atom": 4.8, "centre_eV": -2.78, "lower_mark_eV": -4.9, "upper_mark_eV": -1.6}}, "states_at_the_fermi_level_per_eV_per_atom": 0.2, "mean_states_per_eV_per_atom_in_ranges_from_the_fermi_level": {"−1.5 to 0 eV": 0.15, "−0.3 to 0 eV": 0.15, "0 to 0.3 eV": 0.26, "0 to 1.5 eV": 0.38}, "shares_at_the_fermi_level_percent": {"Te 5p": 54, "Sn 5s": 24, "Ba 5d": 6, "Sn 5p": 5, "Bi 6p": 4, "Te 5s": 3, "the rest": 4}, "states_at_the_fermi_level_per_eV_per_atom_of_its_element": {"Ba 5d": 0.056, "Bi 6s": 0.005, "Bi 6p": 0.065, "Sn 5s": 0.44, "Sn 5p": 0.088, "Te 5s": 0.01, "Te 5p": 0.2}}, "ground_state": {"method": "r²SCAN+rVV10", "program": "our DFT code", "energy_above_hull_meV_per_atom": 23, "magnetic_order": "none"}, "notes_on_the_results": {"notes": ["Part of Bi 6p lies far down, among the s bands, which pull its lower mark down to −9.2 eV, and can pull its centre too, which comes out at −4.26 eV, so neither is given as a value.", "Part of Sn 5p lies far down, among the s bands, which pull its lower mark down to −11.7 eV, and can pull its centre too, which comes out at −4.80 eV, so neither is given as a value.", "Within 1.5 eV of the Fermi level the density of states, per eV and atom and averaged over about 0.1 eV, is highest (0.82) at +1.25 eV. Within 1.5 eV of the Fermi level it is lowest (0.023) at −1.10 eV.", "The remaining notes are on the crystal's structure and ground state.", "Spin–orbit coupling takes the ground state's density of states at the Fermi level from 0.20 to 0.27 per eV per atom."]}, "run_times": {"this_property": ["Our DFT code, r²SCAN+rVV10 single point with density of states, 2 runs (18 atoms, 192 k-points, 980-point k-mesh for the density of states): 7.4 to 7.8 min each on 16 vCPUs (Intel Xeon).", "Of these, the runs added for the analysis of the shells (methods run: r²SCAN+rVV10) used 2.1 vCPU-hours.", "Of these, the runs added for the analysis of the Fermi level (methods run: r²SCAN+rVV10) used 2.0 vCPU-hours.", "A calculation may also rest on runs that weren't added for it."]}}